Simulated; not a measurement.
{"material": "amorphous Zr₀.₇Al₀.₃O₁.₈₅ on 4H-SiC", "family": "amorphous insulators on GaN and silicon carbide", "design": {"channel": "4H-SiC", "host": "Zr", "guest": "Al", "share": 0.3, "nitrogen": 0}, "what": "one periodic stack of amorphous Zr₀.₇Al₀.₃O₁.₈₅ and 4H-SiC(0001), with two interfaces", "formula": "Al10Zr24C120H24O75Si120", "method": "Quenched from the melt with the learned potential PET-MAD, and partly relaxed in r²SCAN with the channel's inner planes held. The barriers use this stack's line-up, HSE06 edges for the channel, and dielectric-dependent PBE0 edges for the vibrating glass. The channel is two mirrored halves, whose backs are capped with hydrogen and face each other across a gap.", "check_against_measurements": {"summary": "Barriers for holes were compared with 18 photoemission values from three groups, mostly of simple oxides on GaN. A change of insulator within one group's values was 0.63 eV off, against 1.03 eV for predicting no change, but among the metal oxides alone it was hardly better than predicting no change. Barriers for electrons failed the same check (1.6 eV off, no better than no change), and oxynitrides, the interface's own dipole and the other properties are unchecked.", "properties": {"barrier for holes": {"bar": "missed, with an error in a change of 0.63 eV, where 0.5 was allowed and predicting no change gives 1.03", "least_change_taken_as_resolved": "0.65 eV"}}, "failed": {"barrier for electrons": "an error in a change of 1.63 eV, against a bar of 0.50 and 1.60 for predicting no change"}}, "known_limit": "Against 12 measured cases on GaN and SiC, ten of this method's conduction edges were within about 0.8 eV, as often high as low. MgO's was about 3 eV too low, and that of an oxide of Al and Ti 1.5 eV too high. So a change in the barrier for electrons between insulators was no better than predicting none.", "caveats": ["By our own rule, a cell is partly crystallised if its cations' strongest Bragg peak is over half a perfect crystal's. Glassy ones have 0.15 to 0.4 of it, and some lie between.", "The hybrid's gaps of these glasses can miss those of real films by about 2 eV either way. Silica's is 9.9 eV against a measured 8.9 (Afanas'ev and Stesmans, 2000), and MgO's barriers on GaN are 2.3 eV for holes and 0.1 for electrons, against a measured 1.2 and 2.8 (Supardan and colleagues, 2019)."], "quench_ps": 13.8, "partly_crystallised": false, "strongest_bragg_peak_of_the_cations": 0.436, "barriers_ev": {"electrons": 0.609, "holes": 2.282}, "r2scan_gap_at_one_k_point_ev": 2.304, "largest_force_left_ev_angstrom": 0.639, "structure_from_learned_potential": {"lattice_angstrom": [[9.228, 5.328, 0.0], [-9.228, 5.328, 0.0], [0.0, 0.0, 43.761]], "sites_fractional": [["Si", 0.0024, 0.4994, 0.6258], ["Si", 0.1672, 0.833, 0.6259], ["Si", 0.0021, 0.0009, 0.6269], ["Si", 0.169, 0.3298, 0.6252], ["Si", 0.3318, 0.6655, 0.6268], ["Si", 0.3364, 0.1694, 0.6254], ["Si", 0.4998, 0.5004, 0.6269], ["Si", 0.6701, 0.8332, 0.6267], ["Si", 0.5028, 0.9987, 0.6252], ["Si", 0.6695, 0.3349, 0.6264], ["Si", 0.8365, 0.667, 0.626], ["Si", 0.8381, 0.1692, 0.6267], ["C", 0.1675, 0.6666, 0.6116], ["C", 0.3359, 0.0007, 0.6122], ["C", 0.1682, 0.1641, 0.6112], ["C", 0.3335, 0.5, 0.6122], ["C", 0.5015, 0.8312, 0.6125], ["C", 0.5033, 0.3355, 0.6119], ["C", 0.6678, 0.6662, 0.6125], ["C", 0.8353, 0.0015, 0.6124], ["C", 0.6701, 0.1675, 0.6123], ["C", 0.8354, 0.4999, 0.6119], ["C", 0.0017, 0.835, 0.6119], ["C", 0.0026, 0.3327, 0.6119], ["Si", 0.1667, 0.6665, 0.5687], ["Si", 0.3336, 0.0001, 0.5688], ["Si", 0.1666, 0.1658, 0.5684], ["Si", 0.3333, 0.5002, 0.5689], ["Si", 0.5002, 0.8327, 0.5689], ["Si", 0.5007, 0.334, 0.5688], ["Si", 0.6666, 0.6665, 0.5691], ["Si", 0.8336, 0.0003, 0.569], ["Si", 0.6675, 0.1669, 0.5688], ["Si", 0.8335, 0.5, 0.5688], ["Si", 0.0003, 0.8338, 0.5688], ["Si", 0.0002, 0.3331, 0.5687], ["C", 0.1667, 0.5, 0.5544], ["C", 0.3333, 0.8333, 0.5544], ["C", 0.1667, 1.0, 0.5544], ["C", 0.3333, 0.3333, 0.5544], ["C", 0.5, 0.6667, 0.5544], ["C", 0.5, 0.1667, 0.5544], ["C", 0.6667, 0.5, 0.5544], ["C", 0.8333, 0.8333, 0.5544], ["C", 0.6667, 1.0, 0.5544], ["C", 0.8333, 0.3333, 0.5544], ["C", 0.0, 0.6667, 0.5544], ["C", 0.0, 0.1667, 0.5544], ["Si", 0.1667, 0.5, 0.5112], ["Si", 0.3333, 0.8333, 0.5112], ["Si", 0.1667, 1.0, 0.5112], ["Si", 0.3333, 0.3333, 0.5112], ["Si", 0.5, 0.6667, 0.5112], ["Si", 0.5, 0.1667, 0.5112], ["Si", 0.6667, 0.5, 0.5112], ["Si", 0.8333, 0.8333, 0.5112], ["Si", 0.6667, 1.0, 0.5112], ["Si", 0.8333, 0.3333, 0.5112], ["Si", 0.0, 0.6667, 0.5112], ["Si", 0.0, 0.1667, 0.5112], ["C", 0.1667, 0.6667, 0.4967], ["C", 0.3333, 0.0, 0.4967], ["C", 0.1667, 0.1667, 0.4967], ["C", 0.3333, 0.5, 0.4967], ["C", 0.5, 0.8333, 0.4967], ["C", 0.5, 0.3333, 0.4967], ["C", 0.6667, 0.6667, 0.4967], ["C", 0.8333, 0.0, 0.4967], ["C", 0.6667, 0.1667, 0.4967], ["C", 0.8333, 0.5, 0.4967], ["C", 0.0, 0.8333, 0.4967], ["C", 0.0, 0.3333, 0.4967], ["Si", 0.1667, 0.6667, 0.4536], ["Si", 0.3333, 0.0, 0.4536], ["Si", 0.1667, 0.1667, 0.4536], ["Si", 0.3333, 0.5, 0.4536], ["Si", 0.5, 0.8333, 0.4536], ["Si", 0.5, 0.3333, 0.4536], ["Si", 0.6667, 0.6667, 0.4536], ["Si", 0.8333, 0.0, 0.4536], ["Si", 0.6667, 0.1667, 0.4536], ["Si", 0.8333, 0.5, 0.4536], ["Si", 0.0, 0.8333, 0.4536], ["Si", 0.0, 0.3333, 0.4536], ["C", 1.0, 0.5, 0.4394], ["C", 0.1667, 0.8333, 0.4394], ["C", 0.0, 0.0, 0.4394], ["C", 0.1667, 0.3333, 0.4394], ["C", 0.3333, 0.6667, 0.4394], ["C", 0.3333, 0.1667, 0.4394], ["C", 0.5, 0.5, 0.4394], ["C", 0.6667, 0.8333, 0.4394], ["C", 0.5, 1.0, 0.4394], ["C", 0.6667, 0.3333, 0.4394], ["C", 0.8333, 0.6667, 0.4394], ["C", 0.8333, 0.1667, 0.4394], ["Si", 1.0, 0.5, 0.3961], ["Si", 0.1667, 0.8333, 0.3961], ["Si", 0.0, 0.0, 0.3961], ["Si", 0.1667, 0.3333, 0.3961], ["Si", 0.3333, 0.6667, 0.3961], ["Si", 0.3333, 0.1667, 0.3961], ["Si", 0.5, 0.5, 0.3961], ["Si", 0.6667, 0.8333, 0.3961], ["Si", 0.5, 1.0, 0.3961], ["Si", 0.6667, 0.3333, 0.3961], ["Si", 0.8333, 0.6667, 0.3961], ["Si", 0.8333, 0.1667, 0.3961], ["C", 0.1667, 0.6667, 0.3817], ["C", 0.3333, 0.0, 0.3817], ["C", 0.1667, 0.1667, 0.3817], ["C", 0.3333, 0.5, 0.3817], ["C", 0.5, 0.8333, 0.3817], ["C", 0.5, 0.3333, 0.3817], ["C", 0.6667, 0.6667, 0.3817], ["C", 0.8333, 0.0, 0.3817], ["C", 0.6667, 0.1667, 0.3817], ["C", 0.8333, 0.5, 0.3817], ["C", 0.0, 0.8333, 0.3817], ["C", 0.0, 0.3333, 0.3817], ["H", 0.1667, 0.6667, 0.3572], ["H", 0.3333, 0.0, 0.3572], ["H", 0.1667, 0.1667, 0.3572], ["H", 0.3333, 0.5, 0.3572], ["H", 0.5, 0.8333, 0.3572], ["H", 0.5, 0.3333, 0.3572], ["H", 0.6667, 0.6667, 0.3572], ["H", 0.8333, 0.0, 0.3572], ["H", 0.6667, 0.1667, 0.3572], ["H", 0.8333, 0.5, 0.3572], ["H", 0.0, 0.8333, 0.3572], ["H", 0.0, 0.3333, 0.3572], ["Si", 0.9985, 0.4989, 0.9983], ["Si", 0.17, 0.8362, 0.9998], ["Si", 0.0005, 0.0056, 0.0], ["Si", 0.1696, 0.3365, 0.0011], ["Si", 0.3347, 0.6682, 0.9999], ["Si", 0.3354, 0.1722, 0.9994], ["Si", 0.5034, 0.5046, 0.0019], ["Si", 0.666, 0.8336, 0.9999], ["Si", 0.5013, 0.0042, 0.9973], ["Si", 0.6669, 0.3379, 0.9988], ["Si", 0.8333, 0.6685, 0.0001], ["Si", 0.835, 0.1698, 0.999], ["C", 0.1661, 0.6664, 0.0132], ["C", 0.3358, 0.0039, 0.0132], ["C", 0.1679, 0.1689, 0.0145], ["C", 0.3356, 0.5032, 0.0151], ["C", 0.5005, 0.8374, 0.0136], ["C", 0.5023, 0.3366, 0.0148], ["C", 0.669, 0.6706, 0.0151], ["C", 0.8323, 0.002, 0.0139], ["C", 0.6674, 0.1704, 0.0129], ["C", 0.8338, 0.5016, 0.0137], ["C", 0.0017, 0.8367, 0.0139], ["C", 0.0008, 0.335, 0.014], ["Si", 0.1663, 0.6663, 0.0569], ["Si", 0.3341, 0.0006, 0.0569], ["Si", 0.1669, 0.1667, 0.0575], ["Si", 0.3336, 0.5006, 0.0579], ["Si", 0.5001, 0.8346, 0.057], ["Si", 0.5006, 0.3336, 0.0576], ["Si", 0.6673, 0.6675, 0.0579], ["Si", 0.833, 0.0004, 0.0572], ["Si", 0.6665, 0.1673, 0.0567], ["Si", 0.8333, 0.5, 0.0571], ["Si", 0.0002, 0.8339, 0.0572], ["Si", 0.9998, 0.3336, 0.0573], ["C", 0.1667, 0.5, 0.0718], ["C", 0.3333, 0.8333, 0.0718], ["C", 0.1667, 1.0, 0.0718], ["C", 0.3333, 0.3333, 0.0718], ["C", 0.5, 0.6667, 0.0718], ["C", 0.5, 0.1667, 0.0718], ["C", 0.6667, 0.5, 0.0718], ["C", 0.8333, 0.8333, 0.0718], ["C", 0.6667, 1.0, 0.0718], ["C", 0.8333, 0.3333, 0.0718], ["C", 0.0, 0.6667, 0.0718], ["C", 0.0, 0.1667, 0.0718], ["Si", 0.1667, 0.5, 0.1151], ["Si", 0.3333, 0.8333, 0.1151], ["Si", 0.1667, 1.0, 0.1151], ["Si", 0.3333, 0.3333, 0.1151], ["Si", 0.5, 0.6667, 0.1151], ["Si", 0.5, 0.1667, 0.1151], ["Si", 0.6667, 0.5, 0.1151], ["Si", 0.8333, 0.8333, 0.1151], ["Si", 0.6667, 1.0, 0.1151], ["Si", 0.8333, 0.3333, 0.1151], ["Si", 0.0, 0.6667, 0.1151], ["Si", 0.0, 0.1667, 0.1151], ["C", 0.1667, 0.6667, 0.1295], ["C", 0.3333, 0.0, 0.1295], ["C", 0.1667, 0.1667, 0.1295], ["C", 0.3333, 0.5, 0.1295], ["C", 0.5, 0.8333, 0.1295], ["C", 0.5, 0.3333, 0.1295], ["C", 0.6667, 0.6667, 0.1295], ["C", 0.8333, 0.0, 0.1295], ["C", 0.6667, 0.1667, 0.1295], ["C", 0.8333, 0.5, 0.1295], ["C", 0.0, 0.8333, 0.1295], ["C", 0.0, 0.3333, 0.1295], ["Si", 0.1667, 0.6667, 0.1726], ["Si", 0.3333, 0.0, 0.1726], ["Si", 0.1667, 0.1667, 0.1726], ["Si", 0.3333, 0.5, 0.1726], ["Si", 0.5, 0.8333, 0.1726], ["Si", 0.5, 0.3333, 0.1726], ["Si", 0.6667, 0.6667, 0.1726], ["Si", 0.8333, 0.0, 0.1726], ["Si", 0.6667, 0.1667, 0.1726], ["Si", 0.8333, 0.5, 0.1726], ["Si", 0.0, 0.8333, 0.1726], ["Si", 0.0, 0.3333, 0.1726], ["C", 1.0, 0.5, 0.1869], ["C", 0.1667, 0.8333, 0.1869], ["C", 0.0, 0.0, 0.1869], ["C", 0.1667, 0.3333, 0.1869], ["C", 0.3333, 0.6667, 0.1869], ["C", 0.3333, 0.1667, 0.1869], ["C", 0.5, 0.5, 0.1869], ["C", 0.6667, 0.8333, 0.1869], ["C", 0.5, 1.0, 0.1869], ["C", 0.6667, 0.3333, 0.1869], ["C", 0.8333, 0.6667, 0.1869], ["C", 0.8333, 0.1667, 0.1869], ["Si", 1.0, 0.5, 0.2301], ["Si", 0.1667, 0.8333, 0.2301], ["Si", 0.0, 0.0, 0.2301], ["Si", 0.1667, 0.3333, 0.2301], ["Si", 0.3333, 0.6667, 0.2301], ["Si", 0.3333, 0.1667, 0.2301], ["Si", 0.5, 0.5, 0.2301], ["Si", 0.6667, 0.8333, 0.2301], ["Si", 0.5, 1.0, 0.2301], ["Si", 0.6667, 0.3333, 0.2301], ["Si", 0.8333, 0.6667, 0.2301], ["Si", 0.8333, 0.1667, 0.2301], ["C", 0.1667, 0.6667, 0.2446], ["C", 0.3333, 0.0, 0.2446], ["C", 0.1667, 0.1667, 0.2446], ["C", 0.3333, 0.5, 0.2446], ["C", 0.5, 0.8333, 0.2446], ["C", 0.5, 0.3333, 0.2446], ["C", 0.6667, 0.6667, 0.2446], ["C", 0.8333, 0.0, 0.2446], ["C", 0.6667, 0.1667, 0.2446], ["C", 0.8333, 0.5, 0.2446], ["C", 0.0, 0.8333, 0.2446], ["C", 0.0, 0.3333, 0.2446], ["H", 0.1667, 0.6667, 0.269], ["H", 0.3333, 0.0, 0.269], ["H", 0.1667, 0.1667, 0.269], ["H", 0.3333, 0.5, 0.269], ["H", 0.5, 0.8333, 0.269], ["H", 0.5, 0.3333, 0.269], ["H", 0.6667, 0.6667, 0.269], ["H", 0.8333, 0.0, 0.269], ["H", 0.6667, 0.1667, 0.269], ["H", 0.8333, 0.5, 0.269], ["H", 0.0, 0.8333, 0.269], ["H", 0.0, 0.3333, 0.269], ["O", 0.0305, 0.4914, 0.777], ["Zr", 0.9891, 0.6467, 0.7571], ["Zr", 0.722, 0.9935, 0.9295], ["Zr", 0.0034, 0.8404, 0.9423], ["Al", 0.9989, 0.1195, 0.7934], ["Al", 0.2318, 0.5377, 0.8615], ["O", 0.9974, 0.0067, 0.9623], ["Al", 0.4753, 0.7, 0.8142], ["O", 0.1681, 0.8391, 0.9623], ["O", 0.531, 0.8585, 0.7937], ["O", 0.8595, 0.5122, 0.8986], ["Zr", 0.3476, 0.3686, 0.6967], ["O", 0.8674, 0.0194, 0.8996], ["O", 0.765, 0.0916, 0.8396], ["O", 0.4676, 0.0211, 0.8304], ["O", 0.8485, 0.1786, 0.6656], ["O", 0.8961, 0.2171, 0.7898], ["O", 0.9769, 0.3116, 0.9035], ["O", 0.4119, 0.4767, 0.739], ["O", 0.1778, 0.3406, 0.964], ["Zr", 0.6109, 0.4885, 0.7445], ["O", 0.5134, 0.5083, 0.9643], ["O", 0.498, 0.3149, 0.7151], ["O", 0.1795, 0.1505, 0.7167], ["O", 0.0064, 0.8278, 0.7275], ["O", 0.1682, 0.3069, 0.6622], ["O", 0.6815, 0.8424, 0.6645], ["O", 0.0833, 0.0015, 0.7863], ["O", 0.3181, 0.1813, 0.8265], ["O", 0.3481, 0.1823, 0.663], ["Al", 0.1458, 0.0198, 0.8258], ["O", 0.9106, 0.2752, 0.7267], ["O", 0.5313, 0.3909, 0.7878], ["Al", 0.7077, 0.0283, 0.8013], ["O", 0.8366, 0.6743, 0.9626], ["O", 0.0005, 0.4922, 0.6632], ["Al", 0.7983, 0.2728, 0.7611], ["O", 0.5605, 0.8165, 0.9077], ["O", 0.4819, 0.4933, 0.664], ["O", 0.3428, 0.6626, 0.9627], ["O", 0.6326, 0.1033, 0.7731], ["O", 0.1791, 0.2106, 0.8878], ["O", 0.571, 0.3549, 0.8458], ["Zr", 0.6678, 0.9871, 0.6949], ["Zr", 0.5191, 0.1863, 0.8053], ["Zr", 0.1836, 0.0012, 0.7468], ["O", 0.8325, 0.1678, 0.9616], ["O", 0.3866, 0.7067, 0.8467], ["Zr", 0.7252, 0.5115, 0.8204], ["O", 0.4291, 0.4332, 0.9135], ["O", 0.169, 0.8282, 0.6631], ["O", 0.2705, 0.5361, 0.9023], ["O", 0.8434, 0.6749, 0.663], ["O", 0.3203, 0.9473, 0.7158], ["O", 0.1803, 0.8136, 0.7688], ["Zr", 0.4159, 0.8964, 0.7594], ["O", 0.5065, 0.0097, 0.9597], ["O", 0.7493, 0.3419, 0.7983], ["Zr", 0.8368, 0.3642, 0.9279], ["O", 0.3841, 0.0829, 0.7688], ["O", 0.7014, 0.6614, 0.7197], ["Zr", 0.3942, 0.3002, 0.8764], ["O", 0.6115, 0.654, 0.8124], ["Zr", 0.3459, 0.3773, 0.8067], ["Zr", 0.9368, 0.16, 0.8655], ["Zr", 0.0179, 0.1864, 0.6972], ["Al", 0.4932, 0.0831, 0.9238], ["Zr", 0.2123, 0.7183, 0.6943], ["O", 0.3712, 0.9522, 0.8992], ["O", 0.8193, 0.9496, 0.7909], ["Zr", 0.208, 0.4813, 0.7542], ["O", 0.0161, 0.5861, 0.7149], ["O", 0.8088, 0.647, 0.7778], ["Al", 0.7949, 0.7827, 0.8031], ["O", 0.6576, 0.8238, 0.9622], ["O", 0.9145, 0.5252, 0.8327], ["O", 0.4854, 0.2378, 0.9108], ["O", 0.655, 0.1678, 0.7093], ["O", 0.5331, 0.8812, 0.7261], ["O", 0.7738, 0.4201, 0.7402], ["O", 0.658, 0.346, 0.9602], ["Zr", 0.982, 0.681, 0.8687], ["O", 0.5103, 0.0005, 0.6632], ["O", 0.3471, 0.4409, 0.8495], ["Zr", 0.8585, 0.8139, 0.6953], ["Zr", 0.4671, 0.1348, 0.6927], ["O", 0.9946, 0.0033, 0.6646], ["Zr", 0.1637, 0.3372, 0.92], ["Zr", 0.3324, 0.8649, 0.8602], ["O", 0.16, 0.8838, 0.8438], ["Zr", 0.8428, 0.3804, 0.6964], ["O", 0.0041, 0.8291, 0.8989], ["O", 0.8485, 0.9944, 0.7135], ["O", 0.1667, 0.2805, 0.78], ["O", 0.3203, 0.668, 0.6644], ["O", 0.2827, 0.6823, 0.738], ["O", 0.3507, 0.195, 0.9625], ["Al", 0.4927, 0.348, 0.9436], ["O", 0.6788, 0.1495, 0.9126], ["O", 0.0322, 0.095, 0.8332], ["O", 0.1753, 0.3954, 0.7124], ["O", 0.8571, 0.7293, 0.8358], ["Al", 0.9479, 0.3943, 0.8137], ["O", 0.0686, 0.3855, 0.8416], ["O", 0.1553, 0.6572, 0.8691], ["Zr", 0.4633, 0.643, 0.9317], ["O", 0.3372, 0.5583, 0.7925], ["O", 0.6736, 0.3297, 0.6641], ["O", 0.9793, 0.4807, 0.9611]]}, "structure_after_r2scan": {"lattice_angstrom": [[9.228, 5.328, 0.0], [-9.228, 5.328, 0.0], [0.0, 0.0, 43.761]], "sites_fractional": [["Si", 0.0005, 0.498, 0.6262], ["Si", 0.1647, 0.8303, 0.6261], ["Si", 0.9983, 0.9977, 0.6272], ["Si", 0.1655, 0.3265, 0.6252], ["Si", 0.3292, 0.6622, 0.6267], ["Si", 0.333, 0.1667, 0.6254], ["Si", 0.4964, 0.4972, 0.6271], ["Si", 0.6665, 0.8302, 0.6268], ["Si", 0.4993, 0.9963, 0.6253], ["Si", 0.6665, 0.3323, 0.6267], ["Si", 0.8335, 0.6645, 0.626], ["Si", 0.8338, 0.1664, 0.627], ["C", 0.1652, 0.6645, 0.6116], ["C", 0.333, 0.9985, 0.6123], ["C", 0.1651, 0.1614, 0.6113], ["C", 0.3307, 0.497, 0.6121], ["C", 0.4987, 0.829, 0.6126], ["C", 0.5007, 0.3331, 0.6121], ["C", 0.665, 0.6637, 0.6127], ["C", 0.8322, 0.9992, 0.6126], ["C", 0.6668, 0.165, 0.6124], ["C", 0.8333, 0.4977, 0.6123], ["C", 0.9994, 0.8326, 0.6122], ["C", 0.9997, 0.3308, 0.6123], ["Si", 0.1662, 0.666, 0.5687], ["Si", 0.333, 0.9997, 0.5688], ["Si", 0.1661, 0.1652, 0.5685], ["Si", 0.3328, 0.4996, 0.5689], ["Si", 0.4997, 0.8322, 0.569], ["Si", 0.5004, 0.3337, 0.5689], ["Si", 0.666, 0.666, 0.5691], ["Si", 0.8331, 0.0, 0.5691], ["Si", 0.667, 0.1665, 0.5689], ["Si", 0.8333, 0.4996, 0.5689], ["Si", 0.0, 0.8335, 0.5689], ["Si", 0.9997, 0.3328, 0.5688], ["C", 0.1667, 0.5, 0.5544], ["C", 0.3333, 0.8333, 0.5544], ["C", 0.1667, 1.0, 0.5544], ["C", 0.3333, 0.3333, 0.5544], ["C", 0.5, 0.6667, 0.5544], ["C", 0.5, 0.1667, 0.5544], ["C", 0.6667, 0.5, 0.5544], ["C", 0.8333, 0.8333, 0.5544], ["C", 0.6667, 1.0, 0.5544], ["C", 0.8333, 0.3333, 0.5544], ["C", 0.0, 0.6667, 0.5544], ["C", 0.0, 0.1667, 0.5544], ["Si", 0.1667, 0.5, 0.5112], ["Si", 0.3333, 0.8333, 0.5112], ["Si", 0.1667, 1.0, 0.5112], ["Si", 0.3333, 0.3333, 0.5112], ["Si", 0.5, 0.6667, 0.5112], ["Si", 0.5, 0.1667, 0.5112], ["Si", 0.6667, 0.5, 0.5112], ["Si", 0.8333, 0.8333, 0.5112], ["Si", 0.6667, 1.0, 0.5112], ["Si", 0.8333, 0.3333, 0.5112], ["Si", 0.0, 0.6667, 0.5112], ["Si", 0.0, 0.1667, 0.5112], ["C", 0.1667, 0.6667, 0.4967], ["C", 0.3333, 0.0, 0.4967], ["C", 0.1667, 0.1667, 0.4967], ["C", 0.3333, 0.5, 0.4967], ["C", 0.5, 0.8333, 0.4967], ["C", 0.5, 0.3333, 0.4967], ["C", 0.6667, 0.6667, 0.4967], ["C", 0.8333, 0.0, 0.4967], ["C", 0.6667, 0.1667, 0.4967], ["C", 0.8333, 0.5, 0.4967], ["C", 0.0, 0.8333, 0.4967], ["C", 0.0, 0.3333, 0.4967], ["Si", 0.1667, 0.6667, 0.4536], ["Si", 0.3333, 0.0, 0.4536], ["Si", 0.1667, 0.1667, 0.4536], ["Si", 0.3333, 0.5, 0.4536], ["Si", 0.5, 0.8333, 0.4536], ["Si", 0.5, 0.3333, 0.4536], ["Si", 0.6667, 0.6667, 0.4536], ["Si", 0.8333, 0.0, 0.4536], ["Si", 0.6667, 0.1667, 0.4536], ["Si", 0.8333, 0.5, 0.4536], ["Si", 0.0, 0.8333, 0.4536], ["Si", 0.0, 0.3333, 0.4536], ["C", 1.0, 0.5, 0.4394], ["C", 0.1667, 0.8333, 0.4394], ["C", 0.0, 0.0, 0.4394], ["C", 0.1667, 0.3333, 0.4394], ["C", 0.3333, 0.6667, 0.4394], ["C", 0.3333, 0.1667, 0.4394], ["C", 0.5, 0.5, 0.4394], ["C", 0.6667, 0.8333, 0.4394], ["C", 0.5, 1.0, 0.4394], ["C", 0.6667, 0.3333, 0.4394], ["C", 0.8333, 0.6667, 0.4394], ["C", 0.8333, 0.1667, 0.4394], ["Si", 1.0, 0.5, 0.3961], ["Si", 0.1667, 0.8333, 0.3961], ["Si", 0.0, 0.0, 0.3961], ["Si", 0.1667, 0.3333, 0.3961], ["Si", 0.3333, 0.6667, 0.3961], ["Si", 0.3333, 0.1667, 0.3961], ["Si", 0.5, 0.5, 0.3961], ["Si", 0.6667, 0.8333, 0.3961], ["Si", 0.5, 1.0, 0.3961], ["Si", 0.6667, 0.3333, 0.3961], ["Si", 0.8333, 0.6667, 0.3961], ["Si", 0.8333, 0.1667, 0.3961], ["C", 0.1667, 0.6667, 0.3817], ["C", 0.3333, 0.0, 0.3817], ["C", 0.1667, 0.1667, 0.3817], ["C", 0.3333, 0.5, 0.3817], ["C", 0.5, 0.8333, 0.3817], ["C", 0.5, 0.3333, 0.3817], ["C", 0.6667, 0.6667, 0.3817], ["C", 0.8333, 0.0, 0.3817], ["C", 0.6667, 0.1667, 0.3817], ["C", 0.8333, 0.5, 0.3817], ["C", 0.0, 0.8333, 0.3817], ["C", 0.0, 0.3333, 0.3817], ["H", 0.1667, 0.6667, 0.3572], ["H", 0.3333, 0.0, 0.3572], ["H", 0.1667, 0.1667, 0.3572], ["H", 0.3333, 0.5, 0.3572], ["H", 0.5, 0.8333, 0.3572], ["H", 0.5, 0.3333, 0.3572], ["H", 0.6667, 0.6667, 0.3572], ["H", 0.8333, 0.0, 0.3572], ["H", 0.6667, 0.1667, 0.3572], ["H", 0.8333, 0.5, 0.3572], ["H", 0.0, 0.8333, 0.3572], ["H", 0.0, 0.3333, 0.3572], ["Si", 0.9966, 0.4992, 0.9982], ["Si", 0.1695, 0.8367, 0.9995], ["Si", 0.0041, 0.0105, 0.0003], ["Si", 0.1712, 0.3401, 0.0008], ["Si", 0.3349, 0.6693, 1.0], ["Si", 0.3369, 0.1733, 0.9998], ["Si", 0.5001, 0.5042, 0.0017], ["Si", 0.6687, 0.8368, 0.0008], ["Si", 0.5011, 0.0025, 0.9978], ["Si", 0.6661, 0.3389, 0.9991], ["Si", 0.8324, 0.6694, 0.0003], ["Si", 0.8378, 0.1705, 0.9984], ["C", 0.1654, 0.6674, 0.0129], ["C", 0.3359, 0.0038, 0.0132], ["C", 0.1701, 0.1722, 0.0145], ["C", 0.335, 0.5045, 0.0154], ["C", 0.5014, 0.8379, 0.0139], ["C", 0.5024, 0.3378, 0.015], ["C", 0.6676, 0.6701, 0.0148], ["C", 0.8356, 0.0047, 0.0142], ["C", 0.6689, 0.1709, 0.012], ["C", 0.8332, 0.5028, 0.0137], ["C", 0.0018, 0.839, 0.0135], ["C", 0.0015, 0.3363, 0.0138], ["Si", 0.166, 0.6662, 0.0568], ["Si", 0.3341, 0.0005, 0.0569], ["Si", 0.1672, 0.1675, 0.0576], ["Si", 0.3334, 0.5006, 0.0579], ["Si", 0.5, 0.8343, 0.0572], ["Si", 0.5006, 0.3339, 0.0577], ["Si", 0.6667, 0.6671, 0.0577], ["Si", 0.8339, 0.0012, 0.0574], ["Si", 0.667, 0.1673, 0.0565], ["Si", 0.833, 0.5001, 0.0571], ["Si", 0.0003, 0.8345, 0.0572], ["Si", 0.9999, 0.3337, 0.0571], ["C", 0.1667, 0.5, 0.0718], ["C", 0.3333, 0.8333, 0.0718], ["C", 0.1667, 1.0, 0.0718], ["C", 0.3333, 0.3333, 0.0718], ["C", 0.5, 0.6667, 0.0718], ["C", 0.5, 0.1667, 0.0718], ["C", 0.6667, 0.5, 0.0718], ["C", 0.8333, 0.8333, 0.0718], ["C", 0.6667, 1.0, 0.0718], ["C", 0.8333, 0.3333, 0.0718], ["C", 0.0, 0.6667, 0.0718], ["C", 0.0, 0.1667, 0.0718], ["Si", 0.1667, 0.5, 0.1151], ["Si", 0.3333, 0.8333, 0.1151], ["Si", 0.1667, 1.0, 0.1151], ["Si", 0.3333, 0.3333, 0.1151], ["Si", 0.5, 0.6667, 0.1151], ["Si", 0.5, 0.1667, 0.1151], ["Si", 0.6667, 0.5, 0.1151], ["Si", 0.8333, 0.8333, 0.1151], ["Si", 0.6667, 1.0, 0.1151], ["Si", 0.8333, 0.3333, 0.1151], ["Si", 0.0, 0.6667, 0.1151], ["Si", 0.0, 0.1667, 0.1151], ["C", 0.1667, 0.6667, 0.1295], ["C", 0.3333, 0.0, 0.1295], ["C", 0.1667, 0.1667, 0.1295], ["C", 0.3333, 0.5, 0.1295], ["C", 0.5, 0.8333, 0.1295], ["C", 0.5, 0.3333, 0.1295], ["C", 0.6667, 0.6667, 0.1295], ["C", 0.8333, 0.0, 0.1295], ["C", 0.6667, 0.1667, 0.1295], ["C", 0.8333, 0.5, 0.1295], ["C", 0.0, 0.8333, 0.1295], ["C", 0.0, 0.3333, 0.1295], ["Si", 0.1667, 0.6667, 0.1726], ["Si", 0.3333, 0.0, 0.1726], ["Si", 0.1667, 0.1667, 0.1726], ["Si", 0.3333, 0.5, 0.1726], ["Si", 0.5, 0.8333, 0.1726], ["Si", 0.5, 0.3333, 0.1726], ["Si", 0.6667, 0.6667, 0.1726], ["Si", 0.8333, 0.0, 0.1726], ["Si", 0.6667, 0.1667, 0.1726], ["Si", 0.8333, 0.5, 0.1726], ["Si", 0.0, 0.8333, 0.1726], ["Si", 0.0, 0.3333, 0.1726], ["C", 1.0, 0.5, 0.1869], ["C", 0.1667, 0.8333, 0.1869], ["C", 0.0, 0.0, 0.1869], ["C", 0.1667, 0.3333, 0.1869], ["C", 0.3333, 0.6667, 0.1869], ["C", 0.3333, 0.1667, 0.1869], ["C", 0.5, 0.5, 0.1869], ["C", 0.6667, 0.8333, 0.1869], ["C", 0.5, 1.0, 0.1869], ["C", 0.6667, 0.3333, 0.1869], ["C", 0.8333, 0.6667, 0.1869], ["C", 0.8333, 0.1667, 0.1869], ["Si", 1.0, 0.5, 0.2301], ["Si", 0.1667, 0.8333, 0.2301], ["Si", 0.0, 0.0, 0.2301], ["Si", 0.1667, 0.3333, 0.2301], ["Si", 0.3333, 0.6667, 0.2301], ["Si", 0.3333, 0.1667, 0.2301], ["Si", 0.5, 0.5, 0.2301], ["Si", 0.6667, 0.8333, 0.2301], ["Si", 0.5, 1.0, 0.2301], ["Si", 0.6667, 0.3333, 0.2301], ["Si", 0.8333, 0.6667, 0.2301], ["Si", 0.8333, 0.1667, 0.2301], ["C", 0.1667, 0.6667, 0.2446], ["C", 0.3333, 0.0, 0.2446], ["C", 0.1667, 0.1667, 0.2446], ["C", 0.3333, 0.5, 0.2446], ["C", 0.5, 0.8333, 0.2446], ["C", 0.5, 0.3333, 0.2446], ["C", 0.6667, 0.6667, 0.2446], ["C", 0.8333, 0.0, 0.2446], ["C", 0.6667, 0.1667, 0.2446], ["C", 0.8333, 0.5, 0.2446], ["C", 0.0, 0.8333, 0.2446], ["C", 0.0, 0.3333, 0.2446], ["H", 0.1667, 0.6667, 0.269], ["H", 0.3333, 0.0, 0.269], ["H", 0.1667, 0.1667, 0.269], ["H", 0.3333, 0.5, 0.269], ["H", 0.5, 0.8333, 0.269], ["H", 0.5, 0.3333, 0.269], ["H", 0.6667, 0.6667, 0.269], ["H", 0.8333, 0.0, 0.269], ["H", 0.6667, 0.1667, 0.269], ["H", 0.8333, 0.5, 0.269], ["H", 0.0, 0.8333, 0.269], ["H", 0.0, 0.3333, 0.269], ["O", 0.0081, 0.4759, 0.7775], ["Zr", 0.9657, 0.6334, 0.7576], ["Zr", 0.6853, 0.9715, 0.9297], ["Zr", 0.9992, 0.8417, 0.9423], ["Al", 0.9739, 0.1017, 0.7941], ["Al", 0.2002, 0.5127, 0.8646], ["O", 0.013, 0.0256, 0.9615], ["Al", 0.4442, 0.678, 0.8145], ["O", 0.1641, 0.841, 0.962], ["O", 0.502, 0.8392, 0.7946], ["O", 0.8346, 0.502, 0.8984], ["Zr", 0.3366, 0.3609, 0.6958], ["O", 0.8702, 0.0352, 0.9051], ["O", 0.7357, 0.0655, 0.8417], ["O", 0.4489, 0.007, 0.8327], ["O", 0.8402, 0.1744, 0.6661], ["O", 0.8707, 0.1996, 0.7915], ["O", 0.9597, 0.3062, 0.9032], ["O", 0.3944, 0.4618, 0.7389], ["O", 0.1786, 0.3462, 0.9633], ["Zr", 0.5909, 0.4726, 0.7448], ["O", 0.4956, 0.4983, 0.9641], ["O", 0.4805, 0.3001, 0.7151], ["O", 0.1648, 0.1382, 0.7171], ["O", 0.9873, 0.8148, 0.7283], ["O", 0.161, 0.3011, 0.6623], ["O", 0.6733, 0.8351, 0.6647], ["O", 0.0558, 0.9814, 0.7869], ["O", 0.2948, 0.1611, 0.8236], ["O", 0.339, 0.1757, 0.6632], ["Al", 0.1235, 0.0024, 0.8259], ["O", 0.8956, 0.2622, 0.7283], ["O", 0.5118, 0.3753, 0.7878], ["Al", 0.6796, 0.0088, 0.8026], ["O", 0.8359, 0.6776, 0.9627], ["O", 0.0026, 0.4962, 0.6642], ["Al", 0.7743, 0.2531, 0.7616], ["O", 0.5414, 0.7933, 0.9083], ["O", 0.4763, 0.4881, 0.6642], ["O", 0.3415, 0.6639, 0.9632], ["O", 0.6093, 0.0851, 0.7741], ["O", 0.1717, 0.1964, 0.8958], ["O", 0.5431, 0.3406, 0.8464], ["Zr", 0.6526, 0.9756, 0.6954], ["Zr", 0.4931, 0.167, 0.8066], ["Zr", 0.164, 0.9873, 0.7474], ["O", 0.8473, 0.1678, 0.9603], ["O", 0.3531, 0.6815, 0.8471], ["Zr", 0.6992, 0.4935, 0.8214], ["O", 0.4879, 0.4613, 0.91], ["O", 0.1654, 0.8227, 0.6635], ["O", 0.2517, 0.4937, 0.9022], ["O", 0.8381, 0.6704, 0.6632], ["O", 0.3043, 0.9382, 0.7171], ["O", 0.1582, 0.7958, 0.7695], ["Zr", 0.3925, 0.8779, 0.7587], ["O", 0.5065, 0.0024, 0.9598], ["O", 0.7251, 0.3231, 0.8005], ["Zr", 0.8269, 0.361, 0.9278], ["O", 0.3602, 0.0613, 0.7701], ["O", 0.6884, 0.6456, 0.7195], ["Zr", 0.3797, 0.308, 0.8799], ["O", 0.5832, 0.6351, 0.8132], ["Zr", 0.3221, 0.357, 0.806], ["Zr", 0.913, 0.1527, 0.865], ["Zr", 0.0071, 0.1739, 0.697], ["Al", 0.4749, 0.074, 0.9246], ["Zr", 0.183, 0.6867, 0.6919], ["O", 0.3578, 0.9337, 0.9009], ["O", 0.7932, 0.9324, 0.7926], ["Zr", 0.1815, 0.4635, 0.7541], ["O", 0.9882, 0.5683, 0.7158], ["O", 0.7851, 0.6321, 0.7785], ["Al", 0.7666, 0.7638, 0.8039], ["O", 0.6749, 0.8411, 0.9636], ["O", 0.8965, 0.5181, 0.832], ["O", 0.4607, 0.2218, 0.9114], ["O", 0.6394, 0.1555, 0.71], ["O", 0.5188, 0.8671, 0.7265], ["O", 0.7512, 0.3994, 0.7416], ["O", 0.6548, 0.3459, 0.9603], ["Zr", 0.9594, 0.668, 0.8691], ["O", 0.503, 0.9954, 0.6632], ["O", 0.3098, 0.4149, 0.8481], ["Zr", 0.842, 0.8019, 0.6954], ["Zr", 0.4479, 0.1184, 0.6932], ["O", 0.9869, 0.9971, 0.6649], ["Zr", 0.0611, 0.2259, 0.9292], ["Zr", 0.3101, 0.8462, 0.8617], ["O", 0.1396, 0.8677, 0.8446], ["Zr", 0.8279, 0.3665, 0.6973], ["O", 0.9898, 0.8209, 0.8992], ["O", 0.8343, 0.9842, 0.7137], ["O", 0.1398, 0.2616, 0.7797], ["O", 0.3144, 0.6592, 0.6643], ["O", 0.2576, 0.6649, 0.7364], ["O", 0.3532, 0.1936, 0.963], ["Al", 0.4946, 0.3487, 0.9431], ["O", 0.6625, 0.1434, 0.914], ["O", 0.0136, 0.0835, 0.8346], ["O", 0.1593, 0.3833, 0.7119], ["O", 0.8287, 0.713, 0.8371], ["Al", 0.9227, 0.3816, 0.8137], ["O", 0.0328, 0.3651, 0.8433], ["O", 0.1311, 0.6397, 0.8727], ["Zr", 0.4204, 0.6047, 0.9289], ["O", 0.3106, 0.5386, 0.7918], ["O", 0.6704, 0.3272, 0.6644], ["O", 0.9685, 0.4768, 0.9612]]}, "definitions": "The barrier for holes is the channel's valence edge less the insulator's, and that for electrons is the insulator's conduction edge less the channel's. By our own rule, the glass's valence edge passes over one filled level for every 20 anions, which in oxides usually puts it 0.2 to 0.7 eV under the highest, and with nitrogen can put it further. Its conduction edge passes over up to as many empty levels that are spread over fewer than ten atoms.", "run_times": ["r²SCAN and HSE06 on the channel's crystal (8 atoms): 8 s on 16 vCPUs (Intel Xeon).", "melt, quench and vibrations of the glass with PET-MAD, 6 runs (114 atoms): 1,701 to 1,749 s each on 4 vCPUs (AMD EPYC).", "r²SCAN relaxation of the glass in the DFT code, 6 runs (114 atoms): 88 to 669 s each on 16 vCPUs (AMD EPYC).", "levels of the glass in the DFT code, once with HSE06 and twice with dielectric-dependent PBE0, 6 runs (114 atoms): 209 to 320 s each on 16 vCPUs (AMD EPYC).", "melt and quench of the insulator on the channel with PET-MAD, 10 runs (277 atoms): 839 to 2,415 s each on 16 vCPUs (AMD EPYC, Intel Xeon).", "r²SCAN relaxation of the stack in the DFT code, 10 runs (373 atoms): 201 to 491 s each on 16 vCPUs (AMD EPYC, Intel Xeon)."]}